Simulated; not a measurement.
{"formula": "Na5ErMo4O16", "space_group": "I4_1/a", "property": "refractive index and optical absorption", "method": {"name": "r²SCAN by independent particles, moved to HSE06's gap, without excitons, local fields, phonons or spin–orbit coupling", "program": "our DFT code", "known_error": "We have no test with 4f electrons held in the core, and in our tests on 54 other crystals with direct gaps over 1.2 eV, it missed the refractive index measured below the gap by 3% on average."}, "notes": ["The 4f electrons of Er are held in the core, so every transition from or to them is missing, and the real crystal can absorb light below these onsets.", "The onsets share the error of HSE06's gap. In our tests on 35 oxides of early transition metals to which it gave over 4 eV, HSE06's gap was always wider than the measured one, mostly an edge of absorption, by 1.0 eV on average.", "The remaining notes are on the crystal's structure and ground state.", "Er is calculated as trivalent, with its 4f electrons held in the core, so their moment and levels are left out. Its PAW file is pslibrary's, regenerated with an added f projector that was set by agreement with VASP.", "The gap in r²SCAN is usually too narrow, but the 4f levels that are left out, above all Pr's and Tb's, can really lie inside a wide gap, and make the real one narrower still."], "values": {"refractive_index_at_long_wavelengths": 1.91, "electronic_permittivity": 3.63, "refractive_index_at_589_nm": 1.95, "birefringence_at_long_wavelengths": 0.002, "birefringence_at_589_nm": 0.003, "abbe_number": 30, "onset_of_direct_absorption_at_1_per_μm_eV": 5.42, "onset_above_band_gap_eV": 0.1, "onset_of_direct_absorption_at_10_per_μm_eV": 5.55, "direct_absorption_at_589_nm_per_μm": 0, "efficiency_of_an_ideal_solar_cell_0.5_μm_thick_by_direct_absorption_percent": 0.0}, "structure": {"origin_choice": 2, "cell": {"a": 11.342, "c": 11.294}, "sites": [["Na", "4a", 0, 0.25, 0.125], ["Na", "16f", 0.12, 0.0455, 0.8444], ["Er", "4b", 0, 0.25, 0.625], ["Mo", "16f", 0.0927, 0.0678, 0.364], ["O", "16f", 0.0309, 0.3977, 0.2755], ["O", "16f", 0.061, 0.3621, 0.7875], ["O", "16f", 0.0817, 0.428, 0.5607], ["O", "16f", 0.1802, 0.4654, 0.9791]], "relaxed_in": "r²SCAN", "starting_structure": "a calculated one from the Materials Project"}, "ground_state": {"method": "r²SCAN", "program": "our DFT code", "energy_above_hull_meV_per_atom": 0, "magnetic_order_without_4f_moments": "none"}, "notes_on_the_results": {"notes": ["Every transition is moved up by 1.08 eV, which makes the least direct gap 5.32 eV, as in HSE06. That is also its band gap.", "The transition across r²SCAN's least direct gap, at Γ, is forbidden or nearly so: its Kane energy 2|p|²/m is under 0.01 eV. The first transition at that point whose mean Kane energy is 1 eV or more lies 0.46 eV higher.", "The polarisations' onsets lie close together: their spread, from where one reaches 1 per μm to where all do, is 0.04 eV.", "Up to 12 eV, the mean ε₂, smoothed by 0.1 eV, has peaks of 7.0 at 6.2 eV and 6.2 at 9.2 eV."]}, "run_times": {"this_property": ["Our DFT code, HSE06 single point with band energies (52 atoms, 2×2×2 k-mesh, bands at 1 k-point): 4.3 min on 16 vCPUs (AMD EPYC).", "Our DFT code, r²SCAN single point with independent-particle optics (52 atoms, 3×3×3 k-mesh, 413 bands, k·p interpolation between the k-points): 78 s on 16 vCPUs (AMD EPYC).", "Our DFT code, r²SCAN single point with independent-particle optics (52 atoms, 3×3×3 k-mesh, 1 k-point for the optics, 139 empty bands): 29 s on 16 vCPUs (AMD EPYC).", "Together these used 98 vCPU-minutes."]}}